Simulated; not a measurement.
{"formula": "CaV3O7", "space_group": "Pnma", "property": "surface energy and band edges", "of": {"face": "(2 0 1)", "termination": "O (out of VO), with O at 0.47 Å, CaO2 at 0.85 Å, CaVO2 at 1.18 Å, V (out of VO) at 1.56 Å and 2 O at 1.90 Å beneath it as cut"}, "method": {"name": "r²SCAN+U (U = 1 eV on V) on a slab, with HSE06 for the band edges that are marked so", "program": "dft", "known_error": "Magnets with a gap are untested, and on ten faces of other crystals ionisation energies were on average 0.8 eV too low in r²SCAN and 0.4 eV off in HSE06, and up to 1.7 and 1.1 too low. No slab in those tests had a U."}, "notes": ["The slab was started in the crystal's magnetic order, and no other was tried at the face.", "The band edges are the crystal's own, and leave out the face's states in the gap.", "The moments are sizes, for each element's outermost atoms, however deep those lie. Each is within a sphere whose radius is about 0.4 of its atom's shortest bond, so a change in that bond at the face changes the value by that alone.", "The cut isn't flat, but goes round some atoms.", "The cut breaks 6.5 Ca–O (2.41 to 2.48 Å) and 5.2 V–O (1.96 Å) bonds per nm², for the two new faces together.", "The slab is bare and stoichiometric. A learned potential (PET-OMat) chose its cut and starting positions, from which r²SCAN+U relaxed it, with its middle held. A reconstruction may have been missed.", "The remaining notes are on the crystal's structure and ground state.", "r²SCAN+U can choose the wrong magnetic order, or give one to a crystal that really has none.", "A U can give moments to a compound with one d electron that really has none, as it does the metal SrVO₃, and VO₂, whose ions really pair."], "caution": "Some of these results are doubtful; see the notes after them.", "values": {"surface_energy_J_per_m2": 0.78, "ionisation_energy_eV": 5.62, "electron_affinity_eV": 3.3, "ionisation_energy_hse06_eV": 6.68, "electron_affinity_hse06_eV": 2.78, "gap_at_face_eV": 1.5, "filled_surface_states_above_valence_top_eV": 0.39, "empty_surface_states_below_conduction_bottom_eV": 0.43, "tensile_surface_stress_averaged_over_directions_N_per_m": 0.5, "outer_atoms_move_out_from_slab_middle_A": {"O": -0.17}, "moment_within_spheres_of_topmost_atoms_μB": {"V": 0.67}, "their_moment_within_spheres_in_the_crystal_μB": {"V": 0.71}}, "structure": {"cell": {"a": 10.517, "b": 10.344, "c": 5.275}, "sites": [["Ca", "4c", 0.0818, 0.25, 0.1933], ["V", "4c", 0.2893, 0.25, 0.7026], ["V", "8d", 0.1865, 0.5214, 0.7113], ["O", "4c", 0.4433, 0.25, 0.6872], ["O", "8d", 0.0401, 0.5683, 0.7298], ["O", "8d", 0.22, 0.1198, 0.4698], ["O", "8d", 0.226, 0.12, 0.9454]], "relaxed_in": "r²SCAN+U (U = 1 eV on V)", "starting_structure": "a measured one from the Crystallography Open Database", "slab": {"atoms": 220, "thickness_A": 18.6, "surface_cell": {"a": 10.34, "b": 14.9, "gamma": 90.0}}}, "ground_state": {"method": "r²SCAN+U", "program": "dft", "energy_above_hull_meV_per_atom": 1, "magnetic_order": "antiferromagnetic", "kind_of_order_is_decided_in_this_method": false}, "notes_on_the_results": {"notes": ["In HSE06 the crystal and the slab may have their open shells in different states, so its band edges are less sure.", "In the slab's middle, the orbitals that have a U started from the crystal's own filling. Near its faces they went on from a thinner slab's, which had started from that too. The free atoms were slightly shaken. Some or all of the outer V ions ended in another filling than the crystal's. The outer ions' other fillings weren't searched, and one may lie lower.", "The remaining notes are on the crystal's structure and ground state.", "The magnetic order is undecided, since the lowest states are too close to rank with confidence."]}, "run_times": {"this_property": ["The learned potential PET-OMat, first guess at the structure, which DFT may not use (44 atoms): 11 s on 4 vCPUs (AMD EPYC).", "The learned potential PET-OMat, screening and relaxations of candidate slabs, 5 runs: from 8 s (at most 96 atoms) to 19 min (at most 200 atoms, 9 faces) on 16 vCPUs (AMD EPYC), summing to 37 min.", "r²SCAN+U relaxation in a fixed cell, 8 runs (spin-polarised): from 63 s (44 atoms, 8 k-points, cell with vacuum, 6 steps) to 8.1 min (132 atoms, 4 k-points, cell with vacuum, 6 steps) on 16 vCPUs (AMD EPYC), summing to 27 min.", "r²SCAN+U relaxation in a fixed cell (220 atoms, 4 k-points, spin-polarised, cell with vacuum, 6 steps): 7.5 min on 32 vCPUs (AMD EPYC).", "r²SCAN+U single point, 12 runs (spin-polarised): from 25 s (44 atoms, 32 k-points) to 5.9 min (220 atoms, 4 k-points, cell with vacuum) on 16 vCPUs (AMD EPYC), summing to 20 min.", "r²SCAN+U single point with band energies, 4 runs (spin-polarised): from 17 s (44 atoms, 12 k-points, bands at 1 k-point) to 18 min (220 atoms, 4 k-points, bands at 14 k-points, cell with vacuum) on 16 vCPUs (AMD EPYC), summing to 32 min.", "HSE06 single point with band energies (44 atoms, 12 k-points, bands at 2 k-points, spin-polarised): 53 s on 32 vCPUs (AMD EPYC).", "HSE06 single point (44 atoms, 6 k-points, spin-polarised, cell with vacuum): 58 min on 16 vCPUs (AMD EPYC).", "HSE06 single point, 2 runs (spin-polarised, cell with vacuum): 1.7 h (88 atoms, 3 k-points) and 2.8 h (132 atoms, 2 k-points) on 32 vCPUs (AMD EPYC).", "Together these used 194 vCPU-hours.", "These runs were for 3 cuts of its faces together."]}}